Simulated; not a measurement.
{"formula": "Y3Fe2Ni7", "space_group": "R-3m", "property": "relaxed structure and formation energy", "method": {"name": "r²SCAN", "program": "dft", "known_error": "On magnetic metals in our tests, it missed measured formation enthalpies by 0.08 eV per atom and volumes by 2% on average. Its competing phases and elements may have used any of our builds. Put on one zero, their energies agreed within 0.13 meV per atom in nine of ten, but about one magnetic run in fifty ended in another state."}, "notes": ["A learned potential took the relaxation's first steps, and DFT finished it. No distortion of lower symmetry was looked for, except any that an order of spins or orbitals brings, so the crystal may be unstable against one.", "The hull is built from a list of measured and predicted phases of these elements, in the same method. Most of those were relaxed by a learned potential and then loosely by DFT, which in a few left the potential's cell as it was.", "In our tests the cohesive energies of 22 transition metals missed by 0.4 eV per atom on average, and a compound carries its elements' errors in proportion.", "The states at the Fermi level are averaged over about 0.1 eV.", "A label such as Y1 counts that element's sites, in the structure's order.", "Our list of phases has no other structure of this formula, so none was compared.", "r²SCAN puts the magnetic metals Cr, Fe and Co too low in energy beside many of their compounds, so one that has been made can seem unstable, most of all where that element is among its competing phases. In our tests, the formation energies of CoSb, Co₂P, Zr₂Co, HfCo₂, FeGe, FeSi and Cr₃Si lay about 0.1 to 0.2 eV per atom above measured ones, but those of Pt's alloys with Cr or Fe (CrPt₃, FePt, FePt₃ and Fe₃Pt) lay about as far below.", "r²SCAN can give a metal moments that are too large, or that the real one lacks, and can choose the wrong order."], "caution": "Some of these results are doubtful; see the notes after them.", "values": {"formation_energy_eV_per_atom": -0.301, "energy_above_hull_meV_per_atom": 6, "cohesive_energy_eV_per_atom": 4.82, "band_gap_eV": 0.0, "states_at_fermi_level_per_eV_per_atom": 0.63, "unenhanced_sommerfeld_coefficient_mJ_per_K2_per_mol_of_atoms": 1.49, "density_g_per_cm3": 7.51, "volume_Å3_per_atom": 14.54, "magnetic_order": "antiferromagnetic", "kind_of_order_is_decided_in_this_method": false, "net_moment_μB_per_formula_unit": 0.0, "dimensions_of_bonding": 3, "is_polar": false, "nearest_neighbours_Å": {"Fe–Ni": 2.4, "Ni–Ni": 2.48, "Y–Ni": 2.87, "Y–Fe": 2.89}, "neighbours": {"Y1": "6 Fe at 2.89 Å, 12 Ni at 3.17 Å and 2 Y at 3.35 Å", "Y2": "12 Ni (6 at 2.87, 3 at 2.97 and 3 at 3.10 Å) and 4 Y (3 at 3.18 and 1 at 3.35 Å)", "Fe": "6 Ni (3 at 2.40 and 3 at 2.44 Å), 3 Y at 2.89 Å and 3 Fe at 2.89 Å", "Ni1": "6 Ni at 2.52 Å and 6 Y at 2.97 Å [icosahedron]", "Ni2": "2 Fe at 2.40 and 2.44 Å, 5 Ni (2 at 2.48, 1 at 2.52 and 2 at 2.53 Å) and 5 Y (2 at 2.87, 1 at 3.10 and 2 at 3.17 Å) [icosahedron]"}, "lowest_mixture_of_other_formulas": [{"formula": "Y15Ni32", "space_group": "F-43m", "share_of_atoms": 0.731, "formation_energy_eV_per_atom": -0.371, "structure_is_from": "the Materials Project"}, {"formula": "Fe8Ni", "space_group": "I4/mmm", "share_of_atoms": 0.169, "formation_energy_eV_per_atom": -0.044, "structure_is_from": "Alexandria"}, {"formula": "YFeNi4", "space_group": "Cmmm", "share_of_atoms": 0.101, "formation_energy_eV_per_atom": -0.283, "structure_is_by_analogy": true}], "energy_above_that_mixture_meV_per_atom": 6}, "structure": {"cell": {"a": 5.013, "c": 24.062}, "sites": [["Y", "3a", 0, 0, 0], ["Y", "6c", 0, 0, 0.1391], ["Fe", "6c", 0, 0, 0.3321], ["Ni", "3b", 0, 0, 0.5], ["Ni", "18h", 0.1651, 0.8349, 0.4139]], "relaxed_in": "r²SCAN", "before_relaxation": {"source": "a calculated one from the Alexandria database", "space_group": "R-3m", "cell": {"a": 5.017, "c": 24.412}, "sites": [["Y", "3a", 0, 0, 0], ["Y", "6c", 0, 0, 0.1387], ["Fe", "6c", 0, 0, 0.3326], ["Ni", "3b", 0, 0, 0.5], ["Ni", "18h", 0.166, 0.834, 0.4144]]}}, "notes_on_the_results": {"notes": ["The formation energy is relative to hcp Y (ferromagnetic in r²SCAN, unlike the real metal; the moments lower that metal by about 40 meV per Y atom), ferromagnetic bcc Fe and ferromagnetic fcc Ni.", "The relaxed crystal is itself among the listed phases, one from Alexandria.", "The magnetic order is undecided, since the lowest states are too close to rank with confidence."]}, "run_times": {"relaxation_and_ground_state": ["The learned potential PET-OMat, first guess at the structure, which DFT may not use (12 atoms): 14 s on 4 vCPUs (AMD EPYC).", "r²SCAN single point, 5 runs (12 atoms): from 14 s (64 k-points, spin-polarised) to 39 s (256 k-points, spin-polarised, light settings) on 4 vCPUs (AMD EPYC), summing to 2.0 min.", "r²SCAN single point, 10 runs (spin-polarised): from 16 s (12 atoms, 500 k-points) to 2.2 min (48 atoms, 64 k-points, light settings) on 16 vCPUs (AMD EPYC), summing to 6.2 min.", "r²SCAN relaxation (12 atoms, 256 k-points, spin-polarised, 5 steps): 20 s on 16 vCPUs (AMD EPYC).", "r²SCAN single point with band energies (24 atoms, 256 k-points, bands at 88 k-points, spin-polarised): 68 s on 16 vCPUs (AMD EPYC).", "Together these used 2.2 vCPU-hours."]}}